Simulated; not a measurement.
{"material": "amorphous SiO₂/largely crystalline HfO₂ with an oxide layer of 50% Mg and 50% Sr, at 10.9×10¹⁴ cations/cm²", "family": "thinner and thicker dipole layers between amorphous silica and largely crystalline hafnia", "design": {"dopant": "Mg", "codopant": "Sr", "share": 50, "cations": 12}, "added_cations_1e14_per_cm2": {"Mg": 5.44, "Sr": 5.44}, "method": "Learned potentials made this structure. NEP89 quenched the two films, and PET-MAD relaxed them, and then, with every mass set to 25 u, melted the middle of the stack at 5000 K, held it at 3200 K for 4.5 ps, cooled it to 1400 K in 9 ps and then to 100 K, and relaxed it. r²SCAN at 500 eV (PAW, Γ point, dipole correction) then relaxed it for up to 12 steps, towards 0.12 eV/Å. Atoms tagged 0 stayed where the potentials put them, and those tagged 2 moved as one body. The undoped stacks' and crystalline oxides' values were calculated beforehand in the DFT code, with the same PAW files. A threshold shift is the vacuum step of a blank, which is the same stack with a layer of HfO₂, less this stack's. The blank's layer has as many cations as this one. What HSE06 adds to the blank is taken from a blank with eight. No cell was tested for whether bonds still join the silica to the hafnia.", "check_against_measurements": "At this dose the method failed its check. With La, Al and Y, mean shifts from the blank were 0.37 V off, where predicting no shift gives 0.29, though the three came out in the measured order. From the stack with no layer, which wasn't the check's zero, they were 0.20 V off. The measured values were interpolated or scaled from other doses, and the other elements and quantities are unchecked at this one. Measured with Mg alone, in other stacks: −0.2 V (Ritzenthaler et al., ICICDT 2015) and −0.5 V (Sato et al., VLSI Symposium 2008), both at unknown doses. Measured with Sr alone, in other stacks: the most negative of five caps of unknown dose (Kirsch et al., Applied Physics Letters, 2008), whose shifts were 0.25 to 0.6 V in size (Sivasubramani et al., VLSI Symposium 2007).", "limits": "There is no silicon channel, gate metal or fixed charge, and the layer was put at the interface by hand. The potentials have no explicit long-range electrostatics. PET-MAD's energies favour large dipoles more than r²SCAN's do, so it probably exaggerates differences between layers. The slab's free faces can set its gap. The melt's height is fixed by an assumed volume for each oxide, which the added thickness mostly repeats.", "note": "This is one small glass. Its step scatters from glass to glass by 0.6 to 1.2 V, depending on the layer, so only the mean of many is a prediction. A state's shares are as the DFT code divides it among the atoms, and another division would give other shares.", "zero_of_the_shifts": "The blank only adds HfO₂ to HfO₂, which should shift nothing, yet its vacuum step lies 0.41 ± 0.05 V from that of the stack with no layer, for an unknown cause. So the zero of these shifts is unsure by about that much, and those from the blank were mostly more negative than the measured ones.", "threshold_shift_of_all_cells_V": {"mean": -1.234, "standard_error": 0.091, "cells": 128, "mean_from_the_stack_with_no_layer": -0.824}, "r2SCAN": {"vacuum_step_hafnia_less_silica_eV": -2.145, "slab_gap_eV": 3.925, "highest_filled_state_shares": {"O": 0.95, "Si": 0.03, "Hf": 0.0, "Mg": 0.01, "Sr": 0.0}, "lowest_empty_state_shares": {"O": 0.39, "Si": 0.0, "Hf": 0.6, "Mg": 0.0, "Sr": 0.01}, "threshold_shift_V": 0.214, "largest_force_left_eV_per_angstrom": 0.08, "dopants": {"Mg": {"effective_coordination_number": 4.58, "oxygen_bond_angstrom": 2.034, "share_of_its_oxygens_on_Si": 0.52, "share_of_its_oxygens_on_Hf": 0.52}, "Sr": {"effective_coordination_number": 5.76, "oxygen_bond_angstrom": 2.576, "share_of_its_oxygens_on_Si": 0.59, "share_of_its_oxygens_on_Hf": 0.56}}, "Si_O_Si_bridges": 37, "oxygens_on_one_Si": 22, "O_O_bonds": 0}, "structure_from_the_learned_potentials": {"cell_angstrom": [10.5, 10.5, 29.0], "elements": "O O O Si O Si O Si O O O Si Si O Si O Si O O Si O O O Si Si O O O Si Si O Si O Si O Si O Si O Si O O Si O Si O O O O Si O O O O O O O O O O Si O Si O Si O O O O O Si O O O O O Hf O Hf Hf Hf Hf O O O O Hf O O Hf O O Hf O O Hf O O Hf O O O Hf O O O O Hf O Hf Hf O O O Hf O Hf O Hf O Hf O O Hf O O O O O O O O O O Hf Hf O Hf O Hf O O Hf O Mg O O O Sr O Sr O O Sr Mg Mg O Mg Mg O O O O Sr Sr O Sr Mg", "tags": "000101100101110000010110110111000110101010011011010010101100001101010001111121112211212122222212221121112121221222111212111222212112112122122112111111111111111111111111", "positions_angstrom": [[5.747, 2.725, 7.531], [1.735, 3.892, 5.562], [0.318, 4.396, 7.709], [6.256, 3.074, 9.064], [6.294, 5.914, 7.391], [7.73, 2.528, 13.238], [1.725, 3.76, 10.004], [0.259, 4.372, 6.082], [9.318, 0.576, 5.301], [6.768, 7.889, 12.427], [5.131, 6.697, 5.295], [0.583, 8.646, 11.522], [0.829, 4.808, 9.204], [8.093, 2.071, 14.902], [8.843, 1.992, 5.961], [10.344, 5.91, 5.678], [7.461, 5.685, 8.493], [9.013, 8.357, 5.941], [1.593, 8.544, 7.665], [2.792, 0.235, 12.427], [6.5, 4.325, 5.34], [5.294, 8.73, 10.035], [7.842, 2.31, 17.369], [5.953, 2.95, 5.942], [1.526, 7.817, 9.065], [8.078, 6.863, 14.74], [3.918, 0.04, 8.528], [1.567, 6.229, 8.949], [3.66, 7.764, 14.752], [4.177, 8.917, 8.938], [9.634, 3.344, 5.471], [9.035, 6.769, 6.143], [1.346, 0.962, 8.333], [10.248, 5.773, 11.801], [8.233, 1.42, 12.127], [6.416, 5.857, 5.762], [0.264, 8.405, 9.922], [2.049, 9.017, 6.182], [6.978, 1.77, 9.765], [10.226, 0.905, 8.364], [7.231, 6.535, 9.837], [4.352, 7.884, 7.634], [3.193, 3.701, 6.291], [10.105, 5.185, 10.284], [7.449, 6.664, 13.268], [0.735, 9.336, 5.325], [2.914, 8.237, 9.76], [3.749, 2.463, 14.882], [9.304, 1.963, 7.53], [8.068, 0.882, 10.564], [8.743, 6.346, 7.715], [9.842, 10.011, 7.637], [0.863, 7.034, 11.951], [4.4, 3.028, 5.378], [4.426, 10.469, 12.687], [3.531, 5.275, 6.772], [5.086, 3.681, 9.99], [0.525, 4.761, 12.776], [7.236, 1.981, 5.626], [2.794, 10.474, 6.29], [9.833, 9.723, 6.037], [7.792, 6.409, 5.187], [6.809, 2.31, 16.03], [7.584, 9.884, 10.676], [3.943, 6.858, 6.398], [9.617, 1.046, 9.906], [7.516, 4.09, 8.81], [9.805, 9.069, 12.34], [2.828, 7.73, 5.584], [3.059, 2.506, 7.413], [2.815, 0.906, 7.642], [2.313, 0.165, 13.977], [0.549, 2.488, 15.315], [3.883, 2.161, 18.032], [9.973, 10.175, 16.401], [6.264, 5.529, 13.313], [0.666, 5.575, 23.382], [1.115, 10.281, 18.9], [2.234, 6.251, 16.766], [0.59, 1.54, 19.686], [2.417, 8.24, 22.278], [7.665, 5.576, 23.382], [3.235, 7.493, 13.25], [9.359, 8.223, 20.177], [7.666, 6.828, 21.799], [5.883, 1.021, 15.862], [9.415, 8.239, 22.28], [0.784, 7.84, 17.834], [7.663, 4.104, 21.994], [5.912, 2.988, 22.284], [0.664, 9.354, 21.995], [9.414, 4.428, 23.81], [7.666, 0.324, 23.388], [7.663, 1.577, 21.807], [3.628, 4.547, 12.648], [0.665, 0.323, 23.389], [5.92, 9.676, 23.81], [2.415, 4.426, 23.812], [2.435, 2.461, 16.466], [0.626, 2.255, 17.797], [7.668, 9.357, 21.991], [1.824, 5.574, 18.736], [7.688, 6.804, 19.583], [3.664, 7.532, 17.8], [5.91, 1.62, 23.761], [9.01, 0.46, 19.148], [2.413, 6.868, 23.75], [0.546, 6.755, 19.607], [5.915, 6.871, 23.752], [4.164, 5.576, 23.38], [4.956, 4.108, 14.101], [4.162, 4.102, 21.992], [9.413, 9.675, 23.813], [9.416, 1.618, 23.761], [2.423, 9.313, 17.724], [4.828, 8.872, 15.075], [4.204, 0.375, 14.864], [2.412, 1.616, 23.763], [7.679, 2.027, 19.498], [5.912, 4.43, 23.806], [4.419, 1.2, 19.634], [3.932, 9.778, 19.07], [2.409, 8.258, 15.756], [2.413, 2.985, 22.287], [0.665, 6.827, 21.797], [4.165, 6.828, 21.797], [2.417, 9.674, 23.808], [6.13, 8.37, 20.264], [9.417, 6.869, 23.754], [2.84, 4.336, 16.741], [2.363, 7.905, 20.205], [0.665, 1.576, 21.805], [2.4, 2.428, 20.177], [5.76, 6.193, 19.025], [9.413, 2.988, 22.286], [4.319, 7.742, 19.651], [4.162, 1.577, 21.805], [5.918, 8.24, 22.278], [9.307, 5.748, 19.225], [4.167, 0.323, 23.388], [4.17, 9.356, 21.994], [9.445, 2.787, 20.182], [9.758, 1.566, 16.471], [0.665, 4.103, 21.995], [5.863, 9.526, 11.678], [2.913, 0.332, 16.486], [8.794, 6.383, 12.243], [8.698, 3.739, 13.016], [9.664, 4.729, 14.927], [7.833, 8.201, 18.166], [5.06, 6.326, 11.075], [6.123, 2.702, 13.252], [1.851, 9.623, 11.676], [3.983, 4.351, 19.048], [9.779, 9.26, 18.234], [8.134, 8.013, 10.881], [6.178, 3.774, 15.833], [3.408, 3.277, 10.969], [2.139, 5.828, 13.303], [6.324, 0.529, 19.425], [5.846, 2.893, 20.111], [4.06, 6.272, 15.396], [2.577, 1.647, 11.698], [6.264, 7.287, 16.445], [0.19, 8.615, 14.664], [1.064, 6.106, 15.167], [0.29, 2.522, 11.83], [7.6, 9.619, 19.772]]}, "structure_after_r2SCAN": {"cell_angstrom": [10.5, 10.5, 29.0], "elements": "O O O Si O Si O Si O O O Si Si O Si O Si O O Si O O O Si Si O O O Si Si O Si O Si O Si O Si O Si O O Si O Si O O O O Si O O O O O O O O O O Si O Si O Si O O O O O Si O O O O O Hf O Hf Hf Hf Hf O O O O Hf O O Hf O O Hf O O Hf O O Hf O O O Hf O O O O Hf O Hf Hf O O O Hf O Hf O Hf O Hf O O Hf O O O O O O O O O O Hf Hf O Hf O Hf O O Hf O Mg O O O Sr O Sr O O Sr Mg Mg O Mg Mg O O O O Sr Sr O Sr Mg", "tags": "000101100101110000010110110111000110101010011011010010101100001101010001111121112211212122222212221121112121221222111212111222212112112122122112111111111111111111111111", "positions_angstrom": [[5.747, 2.725, 7.531], [1.735, 3.892, 5.562], [0.318, 4.396, 7.709], [6.277, 3.066, 9.047], [6.294, 5.914, 7.391], [7.813, 2.564, 13.039], [1.762, 3.768, 9.973], [0.259, 4.372, 6.082], [9.318, 0.576, 5.301], [6.92, 7.918, 12.347], [5.131, 6.697, 5.295], [0.649, 8.645, 11.496], [0.888, 4.817, 9.158], [8.264, 2.179, 14.683], [8.843, 1.992, 5.961], [10.344, 5.91, 5.678], [7.461, 5.685, 8.493], [9.013, 8.357, 5.941], [1.593, 8.544, 7.665], [2.925, 0.235, 12.266], [6.5, 4.325, 5.34], [5.346, 8.717, 9.967], [8.08, 2.284, 17.122], [5.953, 2.95, 5.942], [1.574, 7.798, 9.049], [8.307, 6.898, 14.603], [3.918, 0.04, 8.528], [1.671, 6.216, 8.903], [3.853, 7.726, 14.446], [4.197, 8.924, 8.918], [9.634, 3.344, 5.471], [9.035, 6.769, 6.143], [1.346, 0.962, 8.333], [10.345, 5.753, 11.704], [8.216, 1.309, 12.072], [6.416, 5.857, 5.762], [0.293, 8.356, 9.909], [2.049, 9.017, 6.182], [6.993, 1.751, 9.731], [10.226, 0.905, 8.364], [7.249, 6.529, 9.832], [4.352, 7.884, 7.634], [3.193, 3.701, 6.291], [10.156, 5.258, 10.178], [7.593, 6.686, 13.159], [0.735, 9.336, 5.325], [2.947, 8.24, 9.752], [3.971, 2.401, 14.622], [9.304, 1.963, 7.53], [8.102, 0.856, 10.489], [8.743, 6.346, 7.715], [9.842, 10.011, 7.637], [0.94, 7.033, 11.93], [4.4, 3.028, 5.378], [4.569, 10.459, 12.479], [3.531, 5.275, 6.772], [5.123, 3.695, 9.959], [0.648, 4.718, 12.625], [7.236, 1.981, 5.626], [2.794, 10.474, 6.29], [9.833, 9.723, 6.037], [7.792, 6.409, 5.187], [6.994, 2.315, 15.832], [7.695, 9.837, 10.497], [3.943, 6.858, 6.398], [9.66, 1.067, 9.9], [7.516, 4.09, 8.81], [9.876, 9.066, 12.318], [2.828, 7.73, 5.584], [3.059, 2.506, 7.413], [2.815, 0.906, 7.642], [2.528, 0.226, 13.828], [0.717, 2.421, 14.975], [4.152, 2.123, 17.68], [10.166, 10.136, 16.131], [6.414, 5.572, 13.298], [0.968, 5.514, 23.027], [1.381, 10.22, 18.572], [2.445, 6.179, 16.458], [0.875, 1.487, 19.346], [2.719, 8.178, 21.922], [7.967, 5.515, 23.027], [3.488, 7.419, 12.936], [9.66, 8.16, 19.831], [7.969, 6.767, 21.443], [6.141, 0.98, 15.618], [9.717, 8.178, 21.925], [1.028, 7.759, 17.515], [7.966, 4.043, 21.639], [6.214, 2.927, 21.929], [0.967, 9.293, 21.639], [9.716, 4.367, 23.454], [7.969, 0.262, 23.033], [7.965, 1.516, 21.451], [3.738, 4.542, 12.547], [0.968, 0.261, 23.033], [6.222, 9.615, 23.454], [2.717, 4.364, 23.456], [2.62, 2.378, 16.133], [0.863, 2.187, 17.457], [7.97, 9.296, 21.636], [2.103, 5.484, 18.416], [7.982, 6.755, 19.226], [3.921, 7.462, 17.467], [6.212, 1.559, 23.405], [9.289, 0.405, 18.854], [2.716, 6.807, 23.394], [0.827, 6.674, 19.276], [6.217, 6.81, 23.396], [4.466, 5.514, 23.025], [5.029, 4.168, 14.03], [4.464, 4.041, 21.636], [9.715, 9.613, 23.457], [9.719, 1.557, 23.405], [2.674, 9.24, 17.396], [5.014, 8.819, 14.808], [4.453, 0.345, 14.604], [2.715, 1.554, 23.407], [7.959, 1.966, 19.211], [6.215, 4.369, 23.451], [4.684, 1.163, 19.27], [4.21, 9.728, 18.721], [2.58, 8.178, 15.43], [2.715, 2.924, 21.932], [0.967, 6.766, 21.441], [4.468, 6.767, 21.441], [2.72, 9.612, 23.452], [6.43, 8.305, 19.91], [9.72, 6.808, 23.399], [3.076, 4.262, 16.346], [2.647, 7.862, 19.846], [0.967, 1.514, 21.45], [2.701, 2.35, 19.821], [6.073, 6.17, 18.629], [9.715, 2.926, 21.93], [4.597, 7.724, 19.3], [4.464, 1.515, 21.449], [6.22, 8.178, 21.922], [9.594, 5.691, 18.889], [4.47, 0.262, 23.032], [4.472, 9.294, 21.638], [9.749, 2.742, 19.836], [9.949, 1.516, 16.17], [0.967, 4.041, 21.639], [6.015, 9.507, 11.547], [3.169, 0.28, 16.237], [8.906, 6.37, 12.146], [8.824, 3.714, 12.695], [9.778, 4.619, 14.692], [8.136, 8.156, 17.819], [5.084, 6.354, 11.029], [6.231, 2.803, 13.12], [1.908, 9.629, 11.614], [4.342, 4.316, 18.606], [10.072, 9.22, 17.96], [8.255, 7.99, 10.745], [6.294, 3.76, 15.754], [3.47, 3.292, 10.888], [2.257, 5.81, 13.103], [6.592, 0.48, 19.1], [6.13, 2.858, 19.759], [4.236, 6.218, 15.1], [2.7, 1.618, 11.504], [6.44, 7.279, 16.204], [0.068, 8.331, 14.59], [1.178, 6.013, 14.963], [0.414, 2.432, 11.777], [7.863, 9.565, 19.401]]}, "run_times": ["melt and quench of 2 cells with the learned potential PET-MAD, 64 runs (168 atoms): 3,238 to 5,884 s each on 4 vCPUs (AMD EPYC, Intel Xeon).", "r²SCAN relaxation, 128 runs (168 atoms): 125 to 979 s each on 16 vCPUs (AMD EPYC, Intel Xeon).", "HSE06 single point, 4 runs (168 atoms): 448 to 914 s each on 16 vCPUs (AMD EPYC, Intel Xeon)."]}